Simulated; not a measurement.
{"material": "amorphous Al₅₀Si₂₀Hf₁₈La₁₂ oxide", "family": "amorphous high-κ oxides", "design": {"base": "Al", "second": "La", "second_percent": 12, "third": "Hf", "third_percent": 18, "fourth": "Si", "fourth_percent": 20, "nitrogen": 0}, "nominal_atomic_percent": {"Al": 18.59, "Hf": 6.69, "La": 4.46, "O": 62.83, "Si": 7.43}, "method": "One cell of this glass, which learned potentials quenched from the melt and DFT then relaxed. One cell's values scatter about the glass's. Springs kept the hot anions from pairing. So fast a quench leaves more disorder than a real glass has, and the composition may really crystallise or unmix. VASP then calculated the cells in r²SCAN+rVV10 at one k-point, without spin. A cell counts as relaxed if no force is over 0.15 eV/Å. A learned potential proposes how the ions follow a strain or a field, and directions in which it slides are pinned. That can leave one cell's modulus a fifth too high. The moduli are Voigt's averages, an upper bound. Neighbours are counted within 1.32 times the cation's usual distance to its three nearest anions, and their means are over the cations. The mean bond length averages each kind of bond's median. The formation energy is from the elements' crystals and molecules, whose runs had their own cutoff and k-meshes, with no correction. The electrons' responses are plain r²SCAN's. The spectrum is of independent electrons on a finer mesh, with the empty bands raised by HSE06's shift. Tauc's line is fitted where α is 30,000 to 200,000 per cm, and no gap is given where it ends well below the cells' lowest transitions. The index is at 633 nm, from ε∞ in a finite field, with that spectrum's dispersion.", "check_against_measurements": {"summary": "Against measurements on dense films and bulk glasses of oxides and oxynitrides, this method's mean error, and its root-mean-square error in a change, were: density 1% low and 5% (45 cases); Young's modulus 18% low and 21% (29 cases); index 1% high and 3% (34 cases); dielectric constant κ 3% low and 37% (76 cases); Tauc gap 13% low and 23% (31 cases, and 1 with no value). Over amorphous materials of all sorts, they were 1% high and 2% for 50 bond lengths, and 1% high and 13% for 53 coordination numbers. No formation energy or thermal conductivity was compared.", "properties": {"density": {"bar": "met", "least_change_taken_as_resolved": "12%"}, "Young's modulus": {"bar": "missed, with an error in a change of 21% (23% among films), against a bar of 11% and 64% for predicting no change", "least_change_taken_as_resolved": "26%"}, "refractive index": {"bar": "missed, with an error in a change of 4.1% among films, against a bar of 3.5% and 19% for predicting no change", "least_change_taken_as_resolved": "7%"}, "dielectric constant κ": {"bar": "missed, with an error in a change of 37% (45% among films), against a bar of 15% and 90% for predicting no change", "least_change_taken_as_resolved": "57%"}, "Tauc gap": {"bar": "missed, with an error in a change of 23%, against a bar of 9% and 39% for predicting no change", "least_change_taken_as_resolved": "26%"}, "mean bond length": {"bar": "missed, with an error in a change of 2.7% among films, against a bar of 2% and 22% for predicting no change", "least_change_taken_as_resolved": "4%"}, "mean coordination number": {"bar": "missed, with an error in a change of 13% (15% among films), against a bar of 10% and 69% for predicting no change", "least_change_taken_as_resolved": "17%"}}}, "atoms_in_the_cell": {"Al": 19, "Hf": 7, "La": 5, "O": 64, "Si": 7}, "density_g_per_cm3": 5.034, "youngs_modulus_gpa": 125.11, "mean_coordination": 5.158, "mean_bond_length_angstrom": 1.987, "formation_energy_ev_per_atom": -3.359, "static_dielectric_constant": 12.785, "refractive_index": 1.813, "tauc_gap_ev": 6.026, "bulk_modulus_gpa": 113.803, "shear_modulus_gpa": 47.506, "electronic_dielectric_constant": 3.224, "hse06_gap_between_levels_at_gamma_ev": 5.467, "failures": [], "structure_from_the_learned_potential": {"cubic_cell_side_angstrom": 10.692, "positions_angstrom": {"Al": [[6.869, 2.363, 6.682], [2.657, 3.642, 3.138], [8.166, 9.668, 6.187], [2.064, 0.726, 3.105], [0.289, 2.649, 10.067], [6.194, 3.334, 4.227], [10.199, 0.931, 1.676], [10.058, 9.487, 8.555], [9.516, 3.961, 1.877], [9.763, 7.071, 4.891], [6.754, 5.265, 2.068], [7.169, 0.389, 3.8], [7.156, 2.189, 1.326], [10.427, 10.673, 5.214], [4.482, 1.45, 3.987], [6.745, 5.29, 8.242], [7.845, 9.772, 1.213], [4.568, 5.274, 10.544], [4.993, 10.032, 6.062]], "Hf": [[3.568, 1.981, 0.432], [2.261, 7.699, 5.342], [3.72, 6.771, 2.637], [2.046, 9.335, 0.033], [0.573, 8.913, 2.636], [1.36, 5.59, 0.528], [4.83, 9.604, 1.813]], "La": [[0.219, 5.452, 7.796], [5.502, 9.063, 8.956], [2.519, 0.832, 7.963], [6.459, 7.053, 4.941], [3.907, 4.504, 6.234]], "O": [[6.343, 4.957, 3.748], [7.78, 6.597, 2.486], [2.09, 7.682, 3.359], [9.769, 9.981, 6.883], [8.572, 0.148, 4.835], [0.982, 9.899, 9.023], [4.337, 3.251, 3.628], [6.795, 2.022, 3.142], [8.791, 5.603, 5.179], [1.783, 3.576, 4.652], [3.659, 10.674, 10.597], [6.95, 7.147, 8.798], [10.138, 7.242, 3.19], [8.604, 6.881, 0.151], [3.152, 8.645, 8.882], [2.947, 0.934, 4.58], [5.42, 2.58, 5.682], [9.615, 3.585, 3.553], [6.325, 9.538, 0.329], [4.467, 2.385, 9.188], [8.418, 0.801, 1.462], [4.472, 0.857, 2.267], [10.152, 5.536, 1.473], [4.618, 0.143, 7.554], [3.71, 8.896, 5.848], [3.705, 6.204, 4.666], [8.574, 5.391, 8.52], [10.318, 2.591, 1.063], [0.69, 9.22, 4.756], [3.711, 8.077, 0.931], [1.683, 6.55, 9.445], [1.062, 7.706, 0.947], [5.886, 5.619, 6.734], [0.212, 0.517, 3.292], [0.407, 10.361, 0.886], [6.498, 9.193, 6.567], [9.209, 8.74, 1.637], [6.61, 3.39, 8.037], [6.844, 9.831, 2.675], [0.656, 1.305, 5.949], [2.318, 5.174, 2.34], [5.005, 8.159, 3.25], [5.64, 0.26, 4.716], [4.344, 6.423, 9.235], [8.493, 8.155, 5.338], [0.392, 4.376, 9.924], [9.681, 7.749, 8.597], [5.571, 2.649, 0.623], [3.114, 4.345, 0.09], [2.713, 6.516, 7.145], [5.181, 5.741, 1.432], [7.788, 3.889, 1.46], [9.8, 1.95, 8.982], [8.668, 10.279, 9.428], [7.695, 1.022, 7.453], [1.849, 1.884, 9.986], [10.265, 3.68, 6.094], [7.306, 1.889, 9.955], [1.891, 3.269, 7.189], [6.047, 4.61, 9.845], [2.246, 2.242, 2.12], [0.481, 6.764, 5.869], [7.767, 3.19, 5.377], [2.441, 9.926, 2.218]], "Si": [[9.169, 7.022, 1.75], [5.958, 2.931, 9.585], [8.481, 6.879, 9.262], [9.104, 4.046, 4.987], [2.991, 7.059, 8.648], [8.419, 1.13, 8.934], [1.006, 2.871, 5.879]]}}, "structure_relaxed_by_dft": {"cubic_cell_side_angstrom": 10.665, "positions_angstrom": {"Al": [[6.806, 2.317, 6.642], [2.635, 3.647, 3.133], [8.146, 9.662, 6.173], [2.091, 0.728, 3.113], [0.285, 2.638, 10.032], [6.165, 3.357, 4.196], [10.18, 0.921, 1.675], [10.045, 9.445, 8.516], [9.488, 3.939, 1.869], [9.735, 7.055, 4.876], [6.745, 5.269, 2.037], [7.161, 0.408, 3.791], [7.135, 2.179, 1.321], [10.41, 10.652, 5.201], [4.489, 1.477, 4.037], [6.718, 5.256, 8.22], [7.816, 9.742, 1.246], [4.56, 5.241, 10.508], [4.986, 9.998, 6.055]], "Hf": [[3.547, 1.969, 0.452], [2.252, 7.676, 5.321], [3.72, 6.749, 2.628], [2.045, 9.305, 0.035], [0.586, 8.899, 2.642], [1.351, 5.579, 0.531], [4.801, 9.595, 1.83]], "La": [[0.219, 5.449, 7.774], [5.506, 9.055, 8.957], [2.537, 0.828, 7.94], [6.456, 7.048, 4.926], [3.88, 4.502, 6.221]], "O": [[6.334, 4.971, 3.715], [7.759, 6.608, 2.438], [2.095, 7.666, 3.341], [9.758, 9.959, 6.855], [8.564, 0.165, 4.817], [0.994, 9.854, 8.985], [4.315, 3.277, 3.604], [6.76, 2.029, 3.132], [8.749, 5.6, 5.152], [1.762, 3.583, 4.647], [3.668, 10.632, 10.595], [6.923, 7.113, 8.806], [10.124, 7.223, 3.183], [8.667, 6.879, 0.129], [3.172, 8.62, 8.864], [2.947, 0.95, 4.608], [5.365, 2.552, 5.623], [9.565, 3.555, 3.546], [6.308, 9.547, 0.344], [4.421, 2.369, 9.163], [8.394, 0.802, 1.473], [4.437, 0.871, 2.307], [10.137, 5.509, 1.488], [4.65, 0.175, 7.536], [3.673, 8.897, 5.87], [3.695, 6.191, 4.655], [8.545, 5.354, 8.489], [10.291, 2.576, 1.053], [0.698, 9.193, 4.752], [3.704, 8.045, 0.932], [1.681, 6.548, 9.428], [1.045, 7.684, 0.95], [5.872, 5.592, 6.707], [0.227, 0.508, 3.289], [0.426, 10.337, 0.88], [6.485, 9.15, 6.566], [9.201, 8.739, 1.646], [6.55, 3.351, 7.992], [6.818, 9.803, 2.695], [0.652, 1.31, 5.946], [2.301, 5.171, 2.336], [4.983, 8.147, 3.262], [5.65, 0.253, 4.724], [4.335, 6.358, 9.177], [8.481, 8.161, 5.307], [0.391, 4.365, 9.898], [9.657, 7.71, 8.521], [5.55, 2.605, 0.616], [3.102, 4.323, 0.099], [2.687, 6.501, 7.119], [5.171, 5.727, 1.411], [7.765, 3.882, 1.439], [9.772, 1.948, 8.939], [8.649, 10.233, 9.375], [7.67, 0.992, 7.404], [1.838, 1.857, 9.962], [10.213, 3.676, 6.088], [7.287, 1.865, 9.909], [1.875, 3.289, 7.184], [6.043, 4.57, 9.824], [2.22, 2.244, 2.123], [0.48, 6.739, 5.842], [7.707, 3.191, 5.37], [2.451, 9.899, 2.223]], "Si": [[9.177, 7.013, 1.741], [5.929, 2.891, 9.548], [8.469, 6.848, 9.223], [9.052, 4.035, 4.977], [2.99, 7.038, 8.62], [8.399, 1.113, 8.885], [0.988, 2.877, 5.874]]}}, "run_times": ["melt and quench on the learned potential PET-MAD-S 1.6 (with VASP's single points, to correct its pressure), 6 runs (97 to 102 atoms): 3,258 to 8,862 s each on 4 vCPUs (AMD EPYC, Intel Xeon).", "r²SCAN+rVV10 relaxation in VASP, 6 runs (97 to 102 atoms): 265 to 2,814 s each on 16 vCPUs (AMD EPYC, Intel Xeon).", "r²SCAN response to a field in VASP, 4 runs (97 to 102 atoms): 993 to 1,905 s each on 16 vCPUs (AMD EPYC, Intel Xeon).", "r²SCAN+rVV10 force constants in VASP, 4 runs (97 to 102 atoms): 531 to 944 s each on 16 vCPUs (AMD EPYC).", "r²SCAN+rVV10 elastic constants in VASP, 6 runs (97 to 102 atoms): 800 to 1,554 s each on 16 vCPUs (AMD EPYC, Intel Xeon).", "HSE06 levels in VASP, 4 runs (97 to 102 atoms): 123 to 237 s each on 16 vCPUs (AMD EPYC, Intel Xeon).", "r²SCAN optical spectrum in VASP, 4 runs (97 to 102 atoms): 613 to 796 s each on 16 vCPUs (AMD EPYC)."]}